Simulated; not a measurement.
{"formula": "TaNbPt", "space_group": "Fmm2", "property": "orbital make-up of the electronic states", "method": {"name": "r²SCAN, with Löwdin's projections of the states", "program": "our DFT code", "known_error": "In our tests on 61 crystals, our DFT code and VASP agreed within 0.05 eV on a centre and 1 point on a share nine times in ten, but another choice of orbitals often changes a share by 10 to 60% of itself, and typically moves a centre by 0.1 eV, or by 0.3 for an early metal's d and 0.7 for a metal's p."}, "notes": ["Our DFT code projects the states on free atoms' orbitals, made orthogonal by Löwdin's method, and our own script averages over energy, so counts and shares are approximate.", "A shell's centre is the mean energy of the middle 80% of its filled states, over all its element's atoms, and its marks are the means around their 10% and 90% points. Its count includes its share of the bonds, so a formally empty shell has one too.", "Energies are from the Fermi level, and states are counted down to −12 eV, or −17 for Ta 5d and Nb 4d. A shell may have gaps between its marks, so its centre is a mean and needn't be a level. Weight in a distant band can pull a mark far out, and the centre too.", "Densities of states are of both spins, and are converged to about 5%, except beside narrow peaks and in dips. Those at the Fermi level are averaged over about 0.1 eV, so beside a steep edge they take in its tail.", "The rest of the states lies in shells that aren't named, such as most elements' outer s, or in no orbital, as between the atoms. Most metals' empty p shells aren't projected on, so their neighbours' counts and shares take in part of that weight.", "These states are calculated without spin–orbit coupling, which would split Pt 5d and Ta 5d."], "values": {"filled_shells": {"Ta 5d": {"electrons_per_atom": 4.0, "centre_eV": -2.19, "lower_mark_eV": -5.3, "upper_mark_eV": -0.4}, "Nb 4d": {"electrons_per_atom": 4.2, "centre_eV": -2.06, "lower_mark_eV": -4.9, "upper_mark_eV": -0.4}, "Pt 5d": {"electrons_per_atom": 8.8, "centre_eV": -4.0, "lower_mark_eV": -5.7, "upper_mark_eV": -1.7}}, "states_at_the_fermi_level_per_eV_per_atom": 0.75, "mean_states_per_eV_per_atom_in_ranges_from_the_fermi_level": {"−1.5 to 0 eV": 1.03, "−0.3 to 0 eV": 0.81, "0 to 0.3 eV": 0.74, "0 to 1.5 eV": 0.56}, "shares_at_the_fermi_level_percent": {"Nb 4d": 37, "Ta 5d": 36, "Pt 5d": 13, "the rest": 14}, "states_at_the_fermi_level_per_eV_per_atom_of_its_element": {"Ta 5d": 0.82, "Nb 4d": 0.82, "Pt 5d": 0.3}}, "structure": {"cell": {"a": 3.768, "b": 4.18, "c": 12.859}, "sites": [["Ta", "4a", 0, 0, 0], ["Nb", "4a", 0, 0, 0.3223], ["Pt", "4a", 0, 0, 0.6591]], "relaxed_in": "r²SCAN", "starting_structure": "a calculated one from the Alexandria database"}, "ground_state": {"method": "r²SCAN", "program": "our DFT code", "energy_above_hull_meV_per_atom": 83, "magnetic_order": "none"}, "notes_on_the_results": {"notes": ["Within 1.5 eV of the Fermi level the density of states, per eV and atom and averaged over about 0.1 eV, is highest (1.43) at −1.15 eV. Within 1.5 eV of the Fermi level it is lowest (0.34) at +0.80 eV."]}, "run_times": {"this_property": ["Our DFT code, r²SCAN single point with density of states (3 atoms, 13×13×13 k-mesh, 24×24×24 k-mesh for the density of states): 21 s on 16 vCPUs (Intel Xeon)."]}}